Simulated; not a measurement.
{"formula": "Sr5LaMg6", "space_group": "Immm", "property": "relaxed structure and formation energy", "method": {"name": "r²SCAN", "program": "dft", "known_error": "On alloys and other crystals with few anions or none in our tests, it missed measured formation enthalpies by 0.05 eV per atom and volumes by 1.5% on average. Its competing phases and elements may have used any of our builds. Put on one zero, their energies agreed within 0.13 meV per atom in nine of ten, but about one magnetic run in fifty ended in another state."}, "notes": ["A learned potential took the relaxation's first steps, and DFT finished it. No distortion of lower symmetry was looked for, except any that an order of spins or orbitals brings, so the crystal may be unstable against one.", "The hull is built from a list of measured and predicted phases of these elements, in the same method. Most of those were relaxed by a learned potential and then loosely by DFT, which in a few left the potential's cell as it was.", "The states at the Fermi level are averaged over about 0.1 eV.", "A label such as Sr1 counts that element's sites, in the structure's order.", "The formation energy is relative to fcc Sr (ferromagnetic in r²SCAN, unlike the real metal; the moments lower that metal by about 8 meV per Sr atom), double hcp La and hcp Mg.", "Our list of phases has no other structure of this formula, so none was compared."], "structure": {"cell": {"a": 5.901, "b": 8.275, "c": 17.678}, "sites": [["Sr", "2a", 0, 0, 0], ["Sr", "4i", 0, 0, 0.3296], ["Sr", "4j", 0.5, 0, 0.1637], ["La", "2d", 0.5, 0, 0.5], ["Mg", "4h", 0, 0.2297, 0.5], ["Mg", "8l", 0, 0.2626, 0.1625]], "relaxed_in": "r²SCAN", "before_relaxation": {"source": "a calculated one from the Alexandria database", "space_group": "Immm", "cell": {"a": 5.906, "b": 8.191, "c": 17.675}, "sites": [["Sr", "2a", 0, 0, 0], ["Sr", "4i", 0, 0, 0.3298], ["Sr", "4j", 0.5, 0, 0.1639], ["La", "2d", 0.5, 0, 0.5], ["Mg", "4h", 0, 0.2297, 0.5], ["Mg", "8l", 0, 0.262, 0.1623]]}}, "values": {"formation_energy_eV_per_atom": -0.052, "energy_above_hull_meV_per_atom": 41, "cohesive_energy_eV_per_atom": 1.98, "band_gap_eV": 0.0, "states_at_fermi_level_per_eV_per_atom": 0.9, "unenhanced_sommerfeld_coefficient_mJ_per_K2_per_mol_of_atoms": 2.12, "density_g_per_cm3": 2.78, "volume_Å3_per_atom": 35.97, "magnetic_order": "none", "dimensions_of_bonding": 3, "is_polar": false, "nearest_neighbours_Å": {"La–Mg": 3.48, "Sr–Mg": 3.55}, "neighbours": {"Sr1": "8 Mg (4 at 3.60 and 4 at 3.70 Å), 4 Sr at 4.13 Å and 2 La at 4.14 Å", "Sr2": "8 Mg (4 at 3.55, 2 at 3.56 and 2 at 3.67 Å) and 4 Sr (2 at 4.14 and 2 at 4.16 Å)", "Sr3": "8 Mg (2 at 3.65 and 6 at 3.66 Å) and 6 Sr (2 at 4.13, 2 at 4.14 and 2 at 4.16 Å)", "La": "8 Mg (4 at 3.48 and 4 at 3.51 Å) and 6 Sr (2 at 4.14 and 4 at 4.22 Å)", "Mg1": "2 La at 3.51 Å and 6 Sr (2 at 3.56, 2 at 3.66 and 2 at 3.70 Å)", "Mg2": "1 La at 3.48 Å and 7 Sr at 3.55 to 3.67 Å"}, "shortest_distances_of_other_pairs_Å": {"Mg–Mg": 3.8}, "lowest_mixture_of_other_formulas": [{"formula": "SrMg2", "space_group": "P6_3/mmc", "share_of_atoms": 0.5, "formation_energy_eV_per_atom": -0.111, "structure_is_from": "the Materials Project"}, {"formula": "LaMg2", "space_group": "Fd-3m", "share_of_atoms": 0.25, "formation_energy_eV_per_atom": -0.15, "structure_is_from": "the Materials Project"}, {"formula": "Sr", "share_of_atoms": 0.25}], "energy_above_that_mixture_meV_per_atom": 41}, "notes_on_the_results": {"notes": ["The relaxed crystal is itself among the listed phases, one from Alexandria.", "No moments survive from a start with parallel spins."]}, "run_times": {"relaxation_and_ground_state": ["The learned potential PET-MAD, first guess at the structure, which DFT may not use (12 atoms): 18 s on 4 vCPUs (AMD EPYC).", "r²SCAN single point, 3 runs (12 atoms): from 13 s (72 k-points, light settings) to 38 s (24 k-points, spin-polarised) on 4 vCPUs (AMD EPYC), summing to 80 s.", "r²SCAN relaxation, 2 runs (12 atoms): 13 s (120 k-points, 5 steps) and 14 s (192 k-points, 3 steps) on 16 vCPUs (AMD EPYC).", "r²SCAN single point with band energies (12 atoms, 120 k-points, bands at 108 k-points): 15 s on 16 vCPUs (AMD EPYC).", "Together these used 18 vCPU-minutes."]}}